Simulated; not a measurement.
{"formula": "MgMn6Ge6", "space_group": "Immm", "property": "orbital make-up of the electronic states", "method": {"name": "r²SCAN, with Löwdin's projections of the states", "program": "our DFT code", "known_error": "In our tests on 61 crystals, our DFT code and VASP agreed within 0.05 eV on a centre and 1 point on a share nine times in ten, but another choice of orbitals often changes a share by 10 to 60% of itself, and typically moves a centre by 0.1 eV, or by 0.3 for an early metal's d and 0.7 for a metal's p."}, "notes": ["Our DFT code projects the states on free atoms' orbitals, made orthogonal by Löwdin's method, and our own script averages over energy, so counts and shares are approximate.", "A shell's centre is the mean energy of the middle 80% of its filled states, over all its element's atoms, and its marks are the means around their 10% and 90% points. Its count includes its share of the bonds, so a formally empty shell has one too.", "Energies are from the Fermi level, and states are counted down to −12 eV, or −17 for Ge 4s and Ge 4p. A shell may have gaps between its marks, so its centre is a mean and needn't be a level. Weight in a distant band can pull a mark far out, and the centre too.", "Densities of states are of both spins, and are converged to about 5%, except beside narrow peaks and in dips. Those at the Fermi level are averaged over about 0.1 eV, so beside a steep edge they take in its tail.", "The rest of the states lies in shells that aren't named, such as most elements' outer s, or in no orbital, as between the atoms. Most metals' empty p shells aren't projected on, so their neighbours' counts and shares take in part of that weight.", "The remaining notes are on the crystal's structure and ground state.", "A non-collinear magnetic order, of which none was calculated, may be lower.", "r²SCAN can give a metal moments that are too large, or that the real one lacks, and can choose the wrong order.", "r²SCAN's large moments on Mn made several metals' volumes over 5% too large in our tests."], "caution": "The crystal's structure or ground state is in some doubt; see the notes after the results.", "structure": {"cell": {"a": 5.274, "b": 8.1, "c": 9.108}, "sites": [["Mg", "2a", 0, 0, 0], ["Mn", "4h", 0, 0.247, 0.5], ["Mn", "8k", 0.25, 0.25, 0.25], ["Ge", "4g", 0, 0.3387, 0], ["Ge", "4i", 0, 0, 0.3286], ["Ge", "4j", 0.5, 0, 0.1669]], "relaxed_in": "r²SCAN", "starting_structure": "a calculated one from the Alexandria database"}, "values": {"filled_shells": {"Mn 3d": {"electrons_per_atom": 5.8, "centre_eV": -2.69, "lower_mark_eV": -4.7, "upper_mark_eV": -0.9}, "Ge 4s": {"electrons_per_atom": 1.5, "centre_eV": -9.07, "lower_mark_eV": -11.5, "upper_mark_eV": -4.0}, "Ge 4p": {"electrons_per_atom": 3.1, "centre_eV": -3.68, "lower_mark_eV": -7.5, "upper_mark_eV": -1.1}}, "states_at_the_fermi_level_per_eV_per_atom": 0.35, "mean_states_per_eV_per_atom_in_ranges_from_the_fermi_level": {"−1.5 to 0 eV": 0.56, "−0.3 to 0 eV": 0.37, "0 to 0.3 eV": 0.42, "0 to 1.5 eV": 0.63}, "shares_at_the_fermi_level_percent": {"Mn 3d": 68, "Ge 4p": 23, "Ge 4s": 2, "the rest": 6}, "states_at_the_fermi_level_per_eV_per_atom_of_its_element": {"Mn 3d": 0.52, "Ge 4s": 0.018, "Ge 4p": 0.18}}, "ground_state": {"method": "r²SCAN", "program": "our DFT code", "energy_above_hull_meV_per_atom": 59, "magnetic_order": "antiferromagnetic", "kind_of_order_is_decided_in_this_method": false}, "notes_on_the_results": {"notes": ["Within 1.5 eV of the Fermi level the density of states, per eV and atom and averaged over about 0.1 eV, is highest (0.84) at +1.15 eV. Within 1.5 eV of the Fermi level it is lowest (0.35) at the Fermi level.", "The remaining notes are on the crystal's structure and ground state.", "The magnetic order is undecided, since the lowest states are too close to rank with confidence.", "In its magnetic order, a distortion shifts atoms by up to 0.03 Å, which is averaged out in the structure that is given."]}, "run_times": {"this_property": ["Our DFT code, r²SCAN single point with density of states (26 atoms, 140 k-points, 832-point k-mesh for the density of states, spin-polarised): 6.5 min on 16 vCPUs (AMD EPYC)."]}}